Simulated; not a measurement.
{"formula": "OsC6N4H8Cl4", "space_group": "P-1", "property": "magnetic ground state among collinear orders", "method": {"name": "r²SCAN+rVV10", "program": "dft", "known_error": "On insulators without a U in our tests, it told rightly whether a magnet has a net moment or is an antiferromagnet in 124 of 135, missed measured ordered moments by 0.4 μB on average, and gave an order to 9 of 22 that really have none. Its competing phases and elements may have used any of our builds. Put on one zero, their energies agreed within 0.13 meV per atom in nine of ten, but about one magnetic run in fifty ended in another state."}, "notes": ["The moments are spins alone, and a site's is that within a sphere whose radius is about 0.4 of its atom's shortest bond.", "A label such as Cl1 counts that element's sites, in the structure's order.", "The values with spin–orbit coupling rest on a further run, with no atom moved and the spins started along c. All the others leave it out.", "Without a U, the gap in r²SCAN+rVV10 of a compound with moments on an open d shell can be several times too narrow.", "With spin–orbit coupling a gap in r²SCAN+rVV10 is usually too narrow, so it needn't be nearer the real one than the gap without.", "The magnetic orders were compared without spin–orbit coupling, which is strong on Os, and can change which is lowest."], "caution": "Some of these results are doubtful; see the notes after them.", "values": {"magnetic_order": "antiferromagnetic", "kind_of_order_is_decided_in_this_method": true, "net_moment_μB_per_formula_unit": 0.0, "site_moments_μB": {"Os": [0.94, -0.94], "Cl1": [0.05, -0.05], "Cl2": [0.06, -0.06]}, "with_spin_orbit": {"sizes_of_spin_moments_μB": {"Os": 0.89}}, "without_it_on_the_same_k_points": {"sizes_of_spin_moments_μB": {"Os": 0.94}}, "list_of_orders": [{"order": "the ground state's order (spins opposed in all of the Os–Os pairs at 6.47 Å, all at 7.04 Å and all at 7.40 Å)", "energy_meV_per_magnetic_atom": -9.4}, {"order": "spins opposed in all of the Os–Os pairs at 6.47 Å, none at 7.04 Å and none at 7.40 Å", "energy_meV_per_magnetic_atom": -8.0}, {"order": "spins opposed in none of the Os–Os pairs at 6.47 Å, none at 7.04 Å and all at 7.40 Å", "energy_meV_per_magnetic_atom": -7.7}, {"order": "spins opposed in none of the Os–Os pairs at 6.47 Å, all at 7.04 Å and none at 7.40 Å", "energy_meV_per_magnetic_atom": -7.4}, {"order": "parallel spins", "energy_meV_per_magnetic_atom": 0}]}, "structure": {"cell": {"a": 6.47, "b": 7.015, "c": 7.412, "alpha": 114.78, "beta": 110.42, "gamma": 93.65}, "sites": [["Os", "1a", 0, 0, 0], ["C", "2i", 0.2844, 0.2962, 0.4914], ["C", "2i", 0.3707, 0.7518, 0.4605], ["C", "2i", 0.4957, 0.6421, 0.3501], ["N", "2i", 0.274, 0.1566, 0.2949], ["N", "2i", 0.4871, 0.1312, 0.3288], ["H", "2i", 0.1336, 0.3441, 0.5053], ["H", "2i", 0.194, 0.7563, 0.4028], ["H", "2i", 0.433, 0.5315, 0.1785], ["H", "2i", 0.4799, 0.9772, 0.7944], ["Cl", "2i", 0.1563, 0.7011, 0.9012], ["Cl", "2i", 0.1812, 0.1439, 0.8468]], "relaxed_in": "r²SCAN+rVV10", "starting_structure": "a measured one from the Crystallography Open Database"}, "ground_state": {"method": "r²SCAN+rVV10", "program": "dft", "energy_above_hull_meV_per_atom": 229}, "notes_on_the_results": {"notes": ["By their coarse meshes of k-points, the list's energies can be several meV off.", "Spins are opposed in all of the Os–Os pairs at 6.47 Å and in all at 7.01 Å. The spins form alternating (1 1 −1) layers, 4.6 Å apart. With its spins parallel, the net moment is 2.00 μB per formula unit, which counts the spin outside the spheres too.", "This is the lowest state found from nine collinear starts. The list's distances and energies, per Os, are from rougher runs with fewer k-points, on the structure relaxed from parallel spins. With the two compared states relaxed and with the full k-points, this state lies 9.6 meV per Os below parallel spins. The list leaves out further states, from −5.7 up."]}}